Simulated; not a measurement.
{"formula": "Tl2Hg3S4", "space_group": "C2/c", "property": "relaxed structure and ground state", "method": {"name": "PBE+D3", "program": "dft", "in_general": "The crystal is relaxed with density functional theory in a plane-wave PAW code, using PBE+D3, with spin. That is PBE, a GGA functional, with the D3(BJ) correction for dispersion forces. DFT starts from a learned potential's guess (PET-MAD or PET-OMat) where that lies near the starting structure, and from the starting structure too where the guess goes far. A few collinear magnetic orders are tried wherever a moment survives, and the relaxation keeps the starting symmetry unless such an order lowers it. All this is at 0 K, for perfectly ordered crystals, without zero-point energy, spin–orbit coupling or a Hubbard U.", "caveats": ["Spin–orbit coupling, which is left out, may narrow this gap. In our tests on 202 insulators with thallium, pooled over methods from PBE and r²SCAN to hybrids and G₀W₀, it took 0.15 eV off the gap in the median, and up to 1.0."]}, "values": {"volume_Å3_per_atom": 25.77, "density_g_per_cm3": 8.15, "formation_energy_eV_per_atom": -0.245, "band_gap_eV": 1.43, "least_direct_gap_eV": 1.66, "magnetic_order": "none"}, "structure": {"cell": {"a": 11.577, "b": 6.749, "c": 13.073, "beta": 114.74}, "sites": [["Tl", "8f", 0.177, 0.0773, 0.0512], ["Hg", "4e", 0, 0.1234, 0.25], ["Hg", "8f", 0.0607, 0.3885, 0.652], ["S", "8f", 0.087, 0.3488, 0.4265], ["S", "8f", 0.1808, 0.1127, 0.7558]], "relaxed_in": "PBE+D3", "starting_structure": "a measured one from the Crystallography Open Database", "before_relaxation": {"space_group": "C2/c", "cell": {"a": 11.493, "b": 6.695, "c": 12.937, "beta": 114.98}, "sites": [["Tl", "8f", 0.174, 0.0785, 0.0494], ["Hg", "4e", 0, 0.1252, 0.25], ["Hg", "8f", 0.0616, 0.3869, 0.6522], ["S", "8f", 0.0871, 0.3527, 0.4256], ["S", "8f", 0.1787, 0.1093, 0.7566]]}}, "measured": ["Measured at an unlisted temperature: a = 11.493 Å, b = 6.695 Å, c = 12.937 Å and β = 114.98° (Johnsen et al., Chemistry of Materials, 2011; COD 4000817). The relaxed volume is 2.8% larger. In the measured cell, the relaxed fractional coordinates put every atom within 0.04 Å of its measured place."], "notes_on_the_results": {"notes": ["Relaxed Tl₂Hg₃S₄: space group C2/c, 18 atoms in the primitive cell, 25.77 Å³ per atom, 8.15 g/cm³", "Neighbours: Tl has 4 S at 2.95 to 3.25 Å, 1 Tl at 3.46 Å and 1 Hg at 3.59 Å [TlS₄, all to one side, with angles of 72 to 159°; 1 more S at 3.68 Å]. Hg1 has 4 S (2 at 2.59 and 2 at 2.61 Å) [HgS₄ tetrahedron, angles 105 to 113°]. Hg2 has 4 S (2 at 2.38, 1 at 3.10 and 1 at 3.11 Å, the nearest two 167° apart), 1 Hg at 3.40 Å and 1 Tl at 3.59 Å [HgS₄, with angles of 86 to 167°]. S1 has 3 Hg (1 at 2.38, 1 at 2.59 and 1 at 3.10 Å, the nearest two 96° apart) and 2 Tl at 3.04 and 3.25 Å. S2 has 3 Hg (1 at 2.38, 1 at 2.61 and 1 at 3.11 Å, the nearest two 101° apart) and 2 Tl at 2.95 and 3.16 Å.", "Formation energy: −0.245 eV per atom, from hcp Tl (space group P6_3/mmc), bcc Hg (space group Im-3m; PBE+D3 puts this form 10 meV per atom lower than α-Hg) and orthorhombic S₈ (space group Fddd).", "Magnetism: no moments survive from a start with parallel spins.", "Band gap (PBE+D3): 1.43 eV, indirect, from a point near k = (0.69, 0.41, −0.22) to Γ. The least direct gap is 1.66 eV, at Γ. Spin–orbit coupling, which is left out, may narrow this gap. In our tests on 202 insulators with thallium, pooled over methods from PBE and r²SCAN to hybrids and G₀W₀, it took 0.15 eV off the gap in the median, and up to 1.0. Here k is in the reciprocal axes of the conventional cell."]}, "run_times": {"this_calculation": ["PBE+D3 single point (18 atoms, 24 k-points, spin-polarised): 17 s on 4 vCPUs (AMD EPYC).", "PBE+D3 relaxation (18 atoms, 24 k-points, 9 steps): 27 s on 4 vCPUs (AMD EPYC).", "PBE+D3 relaxation (18 atoms, 100 k-points, 2 steps): 9 s on 16 vCPUs (AMD EPYC).", "PBE+D3 single point with band energies, 3 runs (18 atoms, 24 k-points): from 8 s (bands at 45 k-points) to 13 s (bands at 54 k-points) on 16 vCPUs, summing to 31 s.", "PBE+D3 single point with band energies (18 atoms, 24 k-points, bands at 30 k-points): 10 s on 4 vCPUs (AMD EPYC).", "s-dftd3, D3 dispersion energies at several volumes (18 atoms): 1 s on 4 vCPUs (AMD EPYC).", "Together these used 14 vCPU-minutes."]}}